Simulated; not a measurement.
{"formula": "NaSr2PuTe4", "space_group": "P2/m", "property": "band gap", "method": {"name": "HSE06, without phonons or spin–orbit coupling", "program": "dft", "known_error": "We have no test on such magnets, and in our tests on four magnetic dioxides of actinides HSE06 missed the measured gap by 0.3 eV on average."}, "notes": ["Whether the gap is direct is judged in the zone of the magnetic cell, which is twice as large as the crystal's primitive cell and folds its bands.", "Spin–orbit coupling, which is left out, splits a partly filled f shell, and may change this gap markedly.", "The remaining notes are on the crystal's structure and ground state.", "A partly filled 5f shell has several states in r²SCAN, and a calculation can end in one that is up to 0.1 eV per atom above the lowest, with another gap and another ranking of the magnetic orders.", "r²SCAN+rVV10 can choose the wrong magnetic order, or give one to a crystal that really has none."], "caution": "The crystal's structure or ground state is in some doubt; see the notes after the results.", "structure": {"cell": {"a": 7.915, "b": 4.641, "c": 7.957, "beta": 109.08}, "sites": [["Na", "1a", 0, 0, 0], ["Sr", "1e", 0.5, 0.5, 0], ["Sr", "1g", 0.5, 0, 0.5], ["Pu", "1f", 0, 0.5, 0.5], ["Te", "2m", 0.2342, 0, 0.7413], ["Te", "2n", 0.2389, 0.5, 0.2536]], "relaxed_in": "r²SCAN+rVV10", "starting_structure": "a calculated one from the Alexandria database"}, "values": {"band_gap_eV": 1.63, "gap_type": "direct", "least_direct_gap_eV": 1.63, "band_gap_with_spin_orbit_eV": null}, "ground_state": {"method": "r²SCAN+rVV10", "program": "dft", "energy_above_hull_meV_per_atom": 34, "band_gap_eV": 0.61, "band_gap_with_spin_orbit_eV": 0.71, "magnetic_order": "antiferromagnetic"}, "notes_on_the_results": {"notes": ["HSE06 with spin–orbit coupling isn't set up here for magnets. The change that the coupling makes in r²SCAN+rVV10 would leave a gap of 1.73 eV, but what it does to this partly filled shell there needn't hold in HSE06.", "The remaining notes are on the crystal's structure and ground state.", "The ground state's moments on plutonium are the spins alone, without the orbital moments that spin–orbit coupling brings. The real moments on plutonium, and their order, may be quite different, or they may vanish."]}, "run_times": {"this_property": ["HSE06 single point with band energies (16 atoms, 18 k-points, bands at 5 k-points, spin-polarised): 12 min on 16 vCPUs (Intel Xeon).", "HSE06 single point with band energies (16 atoms, 18 k-points, bands at 5 k-points, spin-polarised): 24 min on 32 vCPUs (Intel Xeon).", "PBEsol+U single point, 2 runs (16 atoms, 6 k-points, spin-polarised): 8 to 17 s each on 4 vCPUs (AMD EPYC).", "PBEsol+U search for the lowest filling of the orbitals (16 atoms, 6 k-points, spin-polarised, light settings): 2.2 min on 4 vCPUs (AMD EPYC).", "Together these used 16 vCPU-hours."]}}